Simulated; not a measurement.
{"formula": "YAuAl", "space_group": "P-6m2", "property": "Bader charges", "method": {"name": "r²SCAN, with Bader's analysis of the density", "program": "our DFT code", "known_error": "In our tests on over 100 crystals, our DFT code's and VASP's mean charges of an element differed by 0.01 e in the median, and by about 0.3 e at most, in perchlorates, where our DFT code's match a calculation with all the electrons."}, "notes": ["Sites are numbered by element in the order of the structure's list, and are given only where an element's atoms differ by 0.05 e or more.", "A Bader charge is not an oxidation state: in a salt it's usually smaller, and in an alloy it also counts how the atoms share the space.", "Our own script averages the atoms' charges, and gives any maximum of the density on a bond between two like atoms of a non-metal or metalloid to those atoms.", "Electrons between the atoms, as in an electride, count as an atom's unless the density has a maximum there.", "The values leave out spin–orbit coupling."], "caution": "The crystal's structure or ground state is in some doubt; see the notes after the results.", "structure": {"cell": {"a": 4.512, "c": 7.201}, "sites": [["Y", "1a", 0, 0, 0], ["Y", "1b", 0, 0, 0.5], ["Au", "2h", "1/3", "2/3", 0.2439], ["Al", "2i", "2/3", "1/3", 0.2755]], "relaxed_in": "r²SCAN", "starting_structure": "a calculated one from the Alexandria database"}, "values": {"mean_charges_e": {"Y": 1.72, "Au": -2.55, "Al": 0.83}, "charges_of_unlike_sites_e": {"Y1": 1.77, "Y2": 1.67}, "mean_basin_volumes_Å3": {"Y": 15.6, "Au": 33.6, "Al": 14.3}}, "ground_state": {"method": "r²SCAN", "program": "our DFT code", "energy_above_hull_meV_per_atom": 38, "magnetic_order": "none"}, "notes_on_the_results": {"notes": ["The remaining notes are on the crystal's structure and ground state.", "The crystal lies 38 meV per atom above another structure of this formula, one from the Materials Project in space group Pnma."]}, "run_times": {"this_property": ["Our DFT code, r²SCAN single point with Bader charges (6 atoms, 847 k-points): 25 s on 4 vCPUs (Intel Xeon)."]}}